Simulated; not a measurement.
{"formula": "C10H8N8Pt", "space_group": "C2/c", "property": "refractive index and optical absorption", "method": {"name": "r²SCAN+rVV10 by independent particles, moved to HSE06's gap, without excitons, local fields, phonons or spin–orbit coupling", "program": "dft", "known_error": "In our tests on three crystals of molecules or rare-gas atoms the refractive index was 6 to 9% too high, partly because their relaxed cells are denser than the measured ones."}, "notes": ["If p, d or f levels of Pt form a band edge, spin–orbit coupling mixes them, which can brighten a weak or forbidden transition, though not one that parity forbids.", "The onsets rest on HSE06's gap, which is too narrow in such crystals, and leave out excitons, which lower a real edge and so take back much of that error, or reverse it. In our two tests, that gap lay 0.3 and 0.4 eV above the measured edge of absorption.", "Coordinates of k are in the reciprocal axes of the conventional cell.", "The remaining notes are on the crystal's structure and ground state.", "r²SCAN makes azides too stable beside N₂. So an azide can seem stable though the real one would release energy by giving off N₂.", "In a crystal of molecules, the gap in r²SCAN+rVV10 was typically 35 to 45% narrower than by G₀W₀ in our tests."], "caution": "Some of these results are doubtful; see the notes after them.", "values": {"refractive_index_at_long_wavelengths": 2.02, "electronic_permittivity": 4.09, "refractive_index_at_589_nm": 2.15, "refractive_index_at_589_nm_by_polarisation": {"at 18° from c": 1.73, "at 24° from a": 2.17, "along b": 2.47}, "birefringence_at_long_wavelengths": 0.598, "birefringence_at_589_nm": 0.738, "abbe_number": 8.4, "onset_of_direct_absorption_at_1_per_μm_eV": 2.89, "onset_above_band_gap_eV": 0.02, "onset_of_direct_absorption_at_10_per_μm_eV": 3.12, "direct_absorption_at_589_nm_per_μm": 0, "efficiency_of_an_ideal_solar_cell_0.5_μm_thick_by_direct_absorption_percent": 5.3}, "structure": {"cell": {"a": 10.869, "b": 15.267, "c": 6.897, "beta": 95.57}, "sites": [["Pt", "4e", 0, 0.1063, 0.25], ["C", "8f", 0.0645, 0.0747, 0.7903], ["C", "8f", 0.1371, 0.1491, 0.8239], ["C", "8f", 0.1941, 0.4431, 0.0561], ["C", "8f", 0.2303, 0.0152, 0.4051], ["C", "8f", 0.241, 0.36, 0.0986], ["N", "8f", 0.0633, 0.3284, 0.4972], ["N", "8f", 0.0888, 0.2645, 0.422], ["N", "8f", 0.1126, 0.0064, 0.3294], ["N", "8f", 0.1239, 0.1991, 0.3464], ["H", "8f", 0.0987, 0.2134, 0.7891], ["H", "8f", 0.0995, 0.4521, -0.0047], ["H", "8f", 0.1828, 0.3028, 0.074], ["H", "8f", 0.2377, 0.4184, 0.5683]], "relaxed_in": "r²SCAN+rVV10", "starting_structure": "a measured one from the Crystallography Open Database"}, "ground_state": {"method": "r²SCAN+rVV10", "program": "dft", "energy_above_hull_meV_per_atom": 316, "magnetic_order": "none"}, "notes_on_the_results": {"notes": ["Every transition is moved up by 0.82 eV, which makes the least direct gap 2.89 eV, as in HSE06. The band gap in HSE06 is 2.87 eV, and without phonons nothing is absorbed between the two.", "The transition across r²SCAN+rVV10's least direct gap, at a point near k = (0.58, 0, 0.36), is weak: its Kane energy 2|p|²/m is 0.02 eV, as a mean over polarisations. That is summed over the 2 transitions within about 0.03 eV of the lowest. The first transition at that point whose mean Kane energy is 1 eV or more lies 1.50 eV higher.", "Up to 10 eV, the mean ε₂, smoothed by 0.1 eV, has 7 peaks, of which the lowest in energy and the most prominent are 3.2 at 3.2 eV, 6.0 at 4.4 eV, 4.5 at 5.2 eV and 7.2 at 6.3 eV.", "Sunlight (AM1.5G) offers 2.6 mA/cm² above the band gap of 2.87 eV, of which a film 500 nm thick on a mirror, with no reflection at its front, absorbs 2.2. With only the radiative loss of a perfect absorber with that gap, a film's efficiency would be 5.3%.", "Spin–orbit coupling, which is left out, narrows the least direct gap by 0.07 eV, and may move the onsets by as much."]}, "run_times": {"this_property": ["HSE06 single point with band energies (54 atoms, 24 k-points, bands at 5 k-points): 67 s on 32 vCPUs (Intel Xeon).", "r²SCAN+rVV10 single point with independent-particle optics (54 atoms, 36 k-points, 251 bands, k·p interpolation between the k-points): 49 s on 16 vCPUs (Intel Xeon).", "r²SCAN+rVV10 single point with independent-particle optics (54 atoms, 36 k-points, 1 k-point for the optics, 81 empty bands): 41 s on 16 vCPUs (Intel Xeon).", "Together these used 60 vCPU-minutes."]}}